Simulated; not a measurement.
{"material": "amorphous SiO₂/largely crystalline HfO₂ with an oxide layer of 50% Gd and 50% Ge", "family": "dipole layers between amorphous silica and largely crystalline hafnia", "design": {"dopant": "Ge", "codopant": "Gd", "share": 50}, "added_cations_1e14_per_cm2": {"Gd": 3.63, "Ge": 3.63}, "method": "Learned potentials made this structure. NEP89 quenched the two films, and PET-MAD relaxed them, and then, with every mass set to 25 u, melted the middle of the stack at 5000 K, held it at 3200 K for 4.5 ps, cooled it to 1400 K in 9 ps and then to 100 K, and relaxed it. r²SCAN in VASP at 420 eV (PAW, Γ point, dipole correction) then relaxed it for up to 12 steps, towards 0.12 eV/Å. Atoms tagged 0 stayed where the potentials put them, and those tagged 2 moved as one body. A threshold shift is the vacuum step of a blank, which is the same stack with a layer of HfO₂, less this stack's. The learned potential is poor for open 4f shells, so it melted Y in place of Gd, and only the DFT relaxation tells the two apart. There Gd is trivalent, with its 4f electrons held in the core, so their levels are left out of the gap. Our DFT code has no PAW file of Eu, Gd or Yb with 4f in the core, so VASP calculated these cells. The undoped ones are our DFT code's.", "check_against_measurements": "This method missed its check: for six elements, differences between mean shifts were 0.32 V off, where 0.25 was allowed and predicting no change gives 0.44. That supports a large change's direction, and not its size. The other quantities are unchecked. Measured with Gd alone, in other stacks: about −0.35 V from a cap of unknown dose, though +0.11 V without the gate's silicon overlayer (Caraveo-Frescas et al., Applied Physics Letters, 2012). No measured shift was compared for Ge.", "limits": "There is no silicon channel, gate metal or fixed charge, and the layer was put at the interface by hand. The potentials have no explicit long-range electrostatics. PET-MAD's energies favour large dipoles more than r²SCAN's do, so it probably exaggerates differences between layers. The slab's free faces can set its gap. The melt's height is fixed by an assumed volume for each oxide, which the added thickness mostly repeats.", "note": "This is one small glass. Its step scatters from glass to glass by 0.6 to 1.2 V, depending on the layer, so only the mean of many is a prediction. A state's shares are of its weight inside VASP's PAW spheres, and another division would give other shares.", "zero_of_the_shifts": "The blank only adds HfO₂ to HfO₂, which should shift nothing, yet its vacuum step lies 0.26 ± 0.05 V from that of the stack with no layer, for an unknown cause. So the zero of these shifts is unsure by about that much, and those from the blank were mostly more negative than the measured ones.", "threshold_shift_of_all_cells_V": {"mean": -0.28, "standard_error": 0.069, "cells": 125, "mean_from_the_stack_with_no_layer": -0.024}, "r2SCAN": {"vacuum_step_hafnia_less_silica_eV": -2.002, "slab_gap_eV": 3.573, "highest_filled_state_shares": {"O": 0.89, "Si": 0.0, "Hf": 0.01, "Gd": 0.08, "Ge": 0.02}, "lowest_empty_state_shares": {"O": 0.2, "Si": 0.0, "Hf": 0.66, "Gd": 0.04, "Ge": 0.11}, "threshold_shift_V": 1.036, "largest_force_left_eV_per_angstrom": 0.118, "dopants": {"Gd": {"effective_coordination_number": 4.9, "oxygen_bond_angstrom": 2.283, "share_of_its_oxygens_on_Si": 0.17, "share_of_its_oxygens_on_Hf": 0.5}, "Ge": {"effective_coordination_number": 4.4, "oxygen_bond_angstrom": 1.796, "share_of_its_oxygens_on_Si": 0.19, "share_of_its_oxygens_on_Hf": 0.44}}, "Si_O_Si_bridges": 45, "oxygens_on_one_Si": 6, "O_O_bonds": 0}, "HSE06_on_that_structure": {"slab_gap_eV": 4.779}, "structure_from_the_learned_potentials": {"cell_angstrom": [10.5, 10.5, 29.0], "elements": "O Si Si Si O O O Si O O O O O O O Si O O Si Si O O Si O O Si O O Si O Si O Si O Si O O O Si O O O O O Si Si O O O Si O O O O Si O O Si O O O O O Si O Si O Si Si Si O O O O Hf O O O Hf Hf O Hf O Hf Hf O O Hf O O O O Hf O O O O Hf Hf O O O Hf O O Hf O O O O Hf O Hf Hf O O Hf Hf Hf O O O O O O O O O Hf O O Hf Hf Hf Hf O O O O Hf O O O O O O Gd Ge O O O Ge Gd O O Ge O Ge Gd O O Gd O O O O", "tags": "0001010110010101001110110111000101111000000100001001010101111010110001011212121111122222121211121222222211212221121212112122121111212212112221111111111111111111111111", "positions_angstrom": [[7.743, 0.365, 5.463], [9.655, 6.299, 8.082], [7.18, 1.645, 6.338], [6.887, 7.146, 12.386], [1.966, 5.513, 5.665], [2.515, 3.852, 9.532], [10.245, 7.582, 7.297], [2.499, 9.586, 10.217], [2.094, 0.643, 10.62], [6.762, 8.245, 5.269], [7.498, 1.3, 7.916], [10.144, 10.457, 10.625], [8.402, 5.485, 7.431], [8.649, 1.961, 18.184], [0.429, 5.288, 8.004], [0.158, 9.308, 11.69], [3.124, 0.401, 6.69], [3.268, 7.054, 7.428], [4.292, 9.717, 12.427], [2.77, 4.309, 11.059], [8.017, 6.083, 11.861], [9.973, 4.476, 5.712], [4.491, 5.843, 11.073], [5.462, 6.413, 12.213], [5.882, 6.712, 7.256], [9.396, 6.552, 11.096], [6.915, 8.468, 11.504], [7.272, 10.412, 10.053], [1.796, 0.036, 7.56], [5.55, 1.588, 6.139], [4.544, 6.226, 8.014], [1.467, 8.638, 11.022], [3.195, 3.532, 8.106], [9.182, 6.842, 9.522], [0.045, 3.707, 11.585], [10.389, 5.28, 11.112], [9.521, 3.464, 12.754], [1.057, 1.199, 8.454], [6.973, 10.341, 8.465], [4.412, 6.795, 5.129], [4.245, 4.676, 7.632], [9.366, 8.758, 5.278], [4.045, 2.17, 8.215], [4.415, 4.188, 11.259], [7.913, 9.271, 5.858], [8.308, 4.665, 6.034], [7.144, 5.593, 5.23], [2.264, 9.379, 8.605], [2.523, 4.792, 14.11], [2.872, 6.86, 5.85], [5.365, 10.351, 8.107], [4.882, 6.384, 9.592], [7.734, 9.245, 7.507], [3.919, 9.229, 10.893], [6.051, 6.814, 5.644], [10.45, 2.566, 10.405], [7.751, 3.126, 6.008], [7.004, 10.08, 11.63], [0.53, 10.032, 13.147], [3.164, 0.207, 13.049], [8.001, 0.034, 12.858], [1.903, 3.441, 7.094], [9.726, 7.979, 11.871], [0.908, 4.65, 6.571], [2.858, 5.965, 11.215], [1.815, 0.292, 13.911], [0.64, 10.018, 6.588], [0.274, 8.526, 6.097], [4.538, 0.976, 7.257], [0.639, 1.159, 10.031], [1.712, 7.989, 5.46], [5.586, 0.163, 12.147], [8.915, 0.93, 15.523], [2.233, 5.752, 22.049], [9.971, 2.315, 19.759], [10.206, 2.257, 21.843], [8.796, 0.411, 20.1], [2.234, 9.253, 22.052], [4.599, 2.215, 19.772], [4.874, 5.708, 19.691], [6.299, 5.216, 15.014], [10.202, 5.777, 19.772], [6.255, 10.318, 15.377], [3.7, 9.251, 23.45], [6.364, 0.508, 22.348], [7.479, 2.26, 22.05], [4.952, 5.758, 21.865], [6.364, 7.506, 22.348], [8.203, 7.132, 16.483], [4.995, 0.505, 23.822], [3.63, 5.616, 17.97], [7.81, 4.008, 23.866], [9.965, 9.169, 19.664], [6.112, 7.502, 20.135], [0.872, 3.988, 20.237], [7.477, 9.258, 22.053], [8.643, 9.424, 17.997], [3.7, 2.251, 23.45], [8.956, 2.257, 23.43], [10.249, 7.507, 23.797], [7.808, 0.509, 23.865], [10.205, 5.756, 21.843], [3.699, 5.752, 23.447], [4.951, 9.257, 21.866], [8.852, 7.318, 19.45], [2.086, 0.4, 18.381], [2.552, 7.501, 23.866], [8.824, 4.163, 19.64], [2.552, 4.002, 23.865], [4.995, 7.503, 23.823], [1.12, 0.502, 22.331], [6.09, 9.339, 18.281], [2.332, 7.448, 18.08], [1.12, 4.002, 22.328], [0.326, 3.126, 18.059], [2.551, 0.501, 23.871], [7.317, 3.811, 18.341], [8.956, 5.756, 23.43], [2.193, 4.056, 18.365], [6.091, 3.958, 20.183], [10.25, 4.003, 23.798], [0.782, 7.549, 20.239], [10.247, 0.506, 23.798], [4.995, 4.005, 23.824], [3.599, 4.027, 19.908], [4.952, 2.258, 21.867], [6.058, 0.498, 20.251], [6.06, 2.168, 18.285], [4.667, 9.229, 19.751], [3.404, 9.406, 17.94], [2.234, 2.25, 22.052], [7.252, 7.647, 18.221], [1.119, 7.503, 22.328], [8.956, 9.256, 23.43], [7.346, 0.453, 18.682], [7.479, 5.757, 22.051], [3.604, 7.472, 19.709], [6.467, 5.671, 18.267], [7.81, 7.506, 23.865], [6.364, 4.007, 22.349], [10.205, 9.256, 21.843], [5.515, 7.471, 16.327], [0.816, 0.564, 19.984], [6.909, 2.359, 14.149], [7.31, 7.559, 13.894], [10.443, 3.514, 15.348], [3.889, 5.567, 15.638], [9.776, 2.428, 16.665], [1.933, 9.97, 15.316], [0.445, 0.95, 17.069], [3.525, 0.406, 19.998], [6.855, 6.821, 15.399], [10.236, 9.694, 16.11], [4.491, 8.609, 13.564], [0.998, 5.852, 18.236], [1.663, 3.495, 14.848], [1.646, 3.6, 11.952], [7.382, 0.743, 14.436], [8.171, 3.956, 14.323], [8.334, 3.701, 16.577], [3.051, 2.137, 18.303], [4.302, 9.207, 15.623], [0.81, 9.016, 18.063], [1.638, 1.859, 14.22], [2.793, 7.392, 16.184], [2.558, 3.805, 16.385]]}, "structure_after_r2SCAN": {"cell_angstrom": [10.5, 10.5, 29.0], "elements": "O Si Si Si O O O Si O O O O O O O Si O O Si Si O O Si O O Si O O Si O Si O Si O Si O O O Si O O O O O Si Si O O O Si O O O O Si O O Si O O O O O Si O Si O Si Si Si O O O O Hf O O O Hf Hf O Hf O Hf Hf O O Hf O O O O Hf O O O O Hf Hf O O O Hf O O Hf O O O O Hf O Hf Hf O O Hf Hf Hf O O O O O O O O O Hf O O Hf Hf Hf Hf O O O O Hf O O O O O O Gd Ge O O O Ge Gd O O Ge O Ge Gd O O Gd O O O O", "tags": "0001010110010101001110110111000101111000000100001001010101111010110001011212121111122222121211121222222211212221121212112122121111212212112221111111111111111111111111", "positions_angstrom": [[7.743, 0.365, 5.463], [9.655, 6.299, 8.082], [7.18, 1.645, 6.338], [7.008, 6.967, 12.312], [1.966, 5.513, 5.665], [2.5, 3.877, 9.511], [10.245, 7.582, 7.297], [2.558, 9.529, 10.204], [2.134, 0.574, 10.626], [6.762, 8.245, 5.269], [7.498, 1.3, 7.916], [10.219, 10.328, 10.669], [8.402, 5.485, 7.431], [8.586, 1.64, 18.04], [0.429, 5.288, 8.004], [0.244, 9.158, 11.71], [3.124, 0.401, 6.69], [3.268, 7.054, 7.428], [4.357, 9.492, 12.404], [2.829, 4.216, 11.047], [8.153, 5.897, 11.85], [9.973, 4.476, 5.712], [4.565, 5.722, 11.048], [5.598, 6.222, 12.152], [5.882, 6.712, 7.256], [9.514, 6.41, 11.086], [7.05, 8.267, 11.393], [7.292, 10.34, 10.044], [1.796, 0.036, 7.56], [5.55, 1.588, 6.139], [4.544, 6.226, 8.014], [1.568, 8.548, 11.024], [3.195, 3.532, 8.106], [9.234, 6.796, 9.549], [0.136, 3.592, 11.541], [10.521, 5.157, 11.05], [9.64, 3.366, 12.726], [1.057, 1.199, 8.454], [6.973, 10.341, 8.465], [4.412, 6.795, 5.129], [4.245, 4.676, 7.632], [9.366, 8.758, 5.278], [4.045, 2.17, 8.215], [4.48, 4.06, 11.164], [7.913, 9.271, 5.858], [8.308, 4.665, 6.034], [7.144, 5.593, 5.23], [2.264, 9.379, 8.605], [2.312, 4.693, 14.029], [2.872, 6.86, 5.85], [5.365, 10.351, 8.107], [4.874, 6.359, 9.593], [7.734, 9.245, 7.507], [3.994, 9.152, 10.834], [6.051, 6.814, 5.644], [10.456, 2.447, 10.397], [7.751, 3.126, 6.008], [7.092, 9.878, 11.584], [0.61, 9.788, 13.214], [3.253, -0.022, 13.081], [8.123, -0.226, 12.801], [1.903, 3.441, 7.094], [9.854, 7.805, 11.897], [0.908, 4.65, 6.571], [2.948, 5.854, 11.315], [1.894, 0.105, 13.922], [0.64, 10.018, 6.588], [0.274, 8.526, 6.097], [4.538, 0.976, 7.257], [0.667, 1.059, 10.036], [1.712, 7.989, 5.46], [5.691, -0.102, 12.211], [8.935, 0.671, 15.399], [2.21, 5.378, 21.818], [9.974, 1.931, 19.539], [10.183, 1.883, 21.611], [8.786, 0.022, 19.871], [2.211, 8.879, 21.82], [4.566, 1.848, 19.559], [4.843, 5.349, 19.482], [6.214, 4.982, 14.802], [10.17, 5.393, 19.554], [6.327, 10.08, 15.326], [3.676, 8.877, 23.218], [6.341, 0.134, 22.116], [7.456, 1.885, 21.818], [4.928, 5.383, 21.634], [6.341, 7.132, 22.116], [8.208, 6.706, 16.352], [4.971, 0.131, 23.59], [3.588, 5.291, 17.796], [7.787, 3.634, 23.635], [9.938, 8.788, 19.45], [6.106, 7.14, 19.928], [0.864, 3.619, 20.027], [7.453, 8.884, 21.821], [8.61, 9.047, 17.795], [3.676, 1.877, 23.218], [8.933, 1.882, 23.199], [10.226, 7.133, 23.565], [7.785, 0.135, 23.634], [10.182, 5.382, 21.611], [3.675, 5.377, 23.216], [4.928, 8.883, 21.635], [8.848, 6.949, 19.247], [2.059, 0.034, 18.188], [2.528, 7.127, 23.634], [8.808, 3.806, 19.453], [2.528, 3.628, 23.634], [4.972, 7.129, 23.591], [1.097, 0.128, 22.099], [6.063, 8.988, 18.096], [2.306, 7.093, 17.946], [1.096, 3.627, 22.096], [0.279, 2.827, 17.869], [2.528, 0.127, 23.639], [7.276, 3.451, 18.198], [8.933, 5.381, 23.198], [2.17, 3.706, 18.164], [6.063, 3.584, 19.987], [10.227, 3.629, 23.567], [0.776, 7.174, 20.017], [10.224, 0.132, 23.566], [4.972, 3.631, 23.592], [3.591, 3.665, 19.686], [4.929, 1.884, 21.635], [6.044, 0.13, 20.039], [6.017, 1.802, 18.092], [4.65, 8.879, 19.554], [3.38, 9.033, 17.831], [2.211, 1.876, 21.82], [7.221, 7.286, 18.048], [1.096, 7.128, 22.096], [8.932, 8.882, 23.198], [7.324, 0.087, 18.47], [7.455, 5.383, 21.819], [3.608, 7.106, 19.546], [6.43, 5.303, 18.091], [7.786, 7.132, 23.633], [6.341, 3.633, 22.117], [10.182, 8.882, 21.611], [5.552, 7.197, 16.247], [0.814, 0.201, 19.802], [6.938, 2.097, 13.95], [7.366, 7.392, 13.834], [10.378, 3.241, 15.247], [3.848, 5.318, 15.456], [9.712, 2.108, 16.511], [2.041, 9.863, 15.374], [0.344, 0.602, 17.02], [3.511, 0.057, 19.804], [6.842, 6.537, 15.259], [10.223, 9.352, 15.939], [4.514, 8.322, 13.483], [0.981, 5.491, 18.043], [1.566, 3.3, 14.707], [1.735, 3.42, 11.898], [7.406, 0.498, 14.322], [8.138, 3.77, 14.189], [8.247, 3.365, 16.427], [2.996, 1.779, 18.12], [4.343, 8.974, 15.569], [0.793, 8.661, 17.883], [1.633, 1.671, 14.077], [2.768, 7.129, 16.056], [2.561, 3.48, 16.2]]}, "run_times": ["melt and quench of 2 cells with the learned potential PET-MAD, 64 runs (166 atoms): 2,104 to 4,694 s each on 4 vCPUs (AMD EPYC, Intel Xeon).", "r²SCAN relaxation in VASP, 128 runs (166 atoms): 551 to 18,823 s each on 16 vCPUs (AMD EPYC, Intel Xeon).", "HSE06 single point in VASP, 4 runs (166 atoms): 1,430 to 2,333 s each on 16 vCPUs (AMD EPYC, Intel Xeon)."]}